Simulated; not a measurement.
{"formula": "CrSeS", "space_group": "P6_3mc", "property": "altermagnetism and spin splitting", "method": {"name": "r²SCAN+rVV10", "program": "dft", "known_error": "Its classing of a given order agreed with a second analysis for all 137 antiferromagnets in our tests, so it is as sure as the calculated order and structure."}, "notes": ["These values belong to the calculated collinear order, which may well not be the real one, and another order would have others.", "The remaining notes are on the crystal's structure and ground state.", "Without a U, the gap in r²SCAN+rVV10 of a compound with moments on an open d shell can be several times too narrow.", "r²SCAN+rVV10 can choose the wrong magnetic order, or give one to a crystal that really has none."], "caution": "The crystal's structure or ground state is in some doubt; see the notes after the results.", "values": {"is_altermagnet": false, "largest_spin_moment_within_a_sphere_μB": 1.9, "best_other_order_less_best_altermagnet_meV_per_magnetic_atom": -217}, "structure": {"cell": {"a": 3.214, "c": 12.488}, "sites": [["Cr", "2a", 0, 0, 0], ["Se", "2b", "1/3", "2/3", 0.1298], ["S", "2b", "1/3", "2/3", 0.8878]], "relaxed_in": "r²SCAN+rVV10", "starting_structure": "a calculated one from the Open Quantum Materials Database"}, "ground_state": {"method": "r²SCAN+rVV10", "program": "dft", "energy_above_hull_meV_per_atom": 202, "magnetic_order": "antiferromagnetic", "kind_of_order_is_decided_in_this_method": false}, "notes_on_the_results": {"notes": ["In the calculated order, spins are opposed in 2/3 of the Cr–Cr pairs at 3.21 Å. The real crystal's pattern can be another.", "It isn't an altermagnet, since a translation takes one spin's atoms to the other's, which makes the two spins' bands the same at every k-point. Of the orders that were searched, the best altermagnet lies 217 meV per Cr higher. That compares the best order of each sort on the structure and k-points of the search's rougher runs, and so leaves out what each gains by relaxing.", "The remaining notes are on the crystal's structure and ground state.", "The magnetic order is undecided, since the states that were compared may fill their orbitals differently.", "In its magnetic order, a distortion strains the crystal by up to 0.6%, which is averaged out in the structure that is given."]}}